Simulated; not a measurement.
{"formula": "La6WO12", "space_group": "R-3", "property": "point defect", "of": {"defect": "W on La's site"}, "method": {"name": "HSE06 supercell at one k-point, with the atoms held where r²SCAN left them after a search in PBEsol, and corrected for its size", "program": "VASP 6.6.1, with our DFT code for the band gap and the permittivities, and pydefect 0.10.1 for the correction", "known_error": "This sort of defect wasn't checked systematically, but donors' levels deeper than 0.1 eV were 0.3 eV from measured ones on average, and anion vacancies' 0.5 eV."}, "notes": ["Charges from +3 to −3 were calculated, in a supercell of 57 atoms whose images lie 9.9 Å apart. There, at one mean-value k-point, away from Γ, VASP relaxed 32 defect structures with PBEsol, and then, with r²SCAN, the best at each charge that the defect held. A relaxation stops, often at its first step in the second functional, once it is predicted to gain under 4 meV more in the first or 8 meV in the second, and that gain is counted. One that runs out of steps may have up to 50 meV left. The size correction (after Kumagai and Oba) uses a static permittivity of 20 to 29 by axis.", "Where W has a partly filled d or f shell, its levels are less sure, since its structures and spins come from semilocal functionals, and a hybrid too can misplace such a shell.", "Each charge's spin was chosen at a k-point that splits degenerate levels, and in PBEsol unless another came close there, so a higher one may be the true one. Only the nearest neighbours are listed, so longer bonds may be left out.", "The remaining notes are on the crystal's structure and ground state.", "In a wide-gap oxide of Ti, V, Nb, Ta, Mo or W, the gap in r²SCAN is typically 0 to 15% below the measured edge of absorption, by our tests."], "caution": "Some of these results are doubtful; see the notes after them.", "structure": {"cell": {"a": 10.305, "c": 9.935}, "sites": [["La", "18f", 0.0477, 0.7916, 0.6487], ["W", "3a", 0, 0, 0], ["O", "18f", 0.0372, 0.8095, 0.4045], ["O", "18f", 0.04, 0.8649, 0.8937]], "relaxed_in": "r²SCAN", "starting_structure": "a calculated one from the Alexandria database"}, "values": {"host_band_gap_eV": 4.57, "stable_charges": [3, 2, 1, 0, -1], "transition_levels": [{"charges": "+3/+2", "above_valence_band_eV": 3.2, "below_conduction_band_eV": 1.36}, {"charges": "+2/+1", "above_valence_band_eV": 3.57, "below_conduction_band_eV": 1.0}, {"charges": "+1/0", "above_valence_band_eV": 3.62, "below_conduction_band_eV": 0.95}, {"charges": "0/-1", "above_valence_band_eV": 4.1, "below_conduction_band_eV": 0.47}]}, "ground_state": {"method": "r²SCAN", "program": "our DFT code", "energy_above_hull_meV_per_atom": 0, "magnetic_order": "none"}, "notes_on_the_results": {"notes": ["VASP then ran HSE06 on seven of the defect's structures and on the perfect cell, with the atoms held. Those are the states that were stable in r²SCAN or might become so, with any other spin that lay lowest in PBEsol but that neither of the two could hold, and the hybrid hasn't tested any other charge. The valence-band top is the perfect cell's highest level, moved by r²SCAN's step from its k-point to the true top, and the gap of 4.6 eV is HSE06's by our DFT code. These values leave out spin–orbit coupling, which narrows the ground state's gap by 0.10 eV.", "As the Fermi level rises through the gap, the defect's charge goes from +3 to +2, then +1, then 0, then −1. (+3/+2) lies 3.20 eV above the valence-band top and 1.36 eV below the conduction-band bottom. (+2/+1) lies 3.57 eV above the valence-band top and 1.00 eV below the conduction-band bottom. (+1/0) lies 3.62 eV above the valence-band top and 0.95 eV below the conduction-band bottom. (0/−1) lies 4.10 eV above the valence-band top and 0.47 eV below the conduction-band bottom.", "Counting from the valence-band top, the study from r²SCAN's energies, in the same gap, has (+3/+2) at 3.12 eV; (+2/+1) at 3.52 eV; (+1/0) at 3.68 eV; (0/−3) at 4.49 eV.", "At a charge of +3, it has 5 O at 1.78 to 1.92 Å, where La had 7 O at 2.33 to 2.77 Å (of which 2 O are now 3.28 to 3.60 Å away), and lies 0.5 Å off the site, and one O atom has moved 1.0 Å towards the defect's site. At a charge of +2, with one unpaired electron and 82% of the atoms' spin on one W, it has 5 O at 1.87 to 2.08 Å, where La had 7 O at 2.33 to 2.77 Å (of which 2 O are now 3.51 to 3.56 Å away), and lies 0.6 Å off the site, and one O atom has moved 0.8 Å towards the defect's site. At a charge of +1, it has 5 O at 1.88 to 2.14 Å, where La had 7 O at 2.33 to 2.77 Å (of which 2 O are now 3.62 to 3.68 Å away), and lies 0.7 Å off the site. At a charge of 0, with one unpaired electron and 76% of the atoms' spin on one W, it has 5 O at 1.89 to 2.07 Å, where La had 7 O at 2.33 to 2.77 Å (of which 2 O are now 3.63 to 3.66 Å away), and lies 0.7 Å off the site. At a charge of −1, with two unpaired electrons and 76% of the atoms' spin on two W, it has 5 O at 1.93 to 2.05 Å, where La had 7 O at 2.33 to 2.77 Å (of which 2 O are now 3.34 to 3.66 Å away), and lies 0.6 Å off the site.", "At a charge of 0, HSE06 leaves a force of 1.0 eV/Å, net of any in the perfect cell, on an atom, so that state might gain up to some tenths of an eV by relaxing.", "The charge +1 is stable by only 0.03 eV, which is within this method's error, so it may not be stable at all. In the study in r²SCAN, the last electron at a charge of −1 is bound hardly more deeply, if at all, than one that traps itself in the perfect crystal, which gains 0.84 eV with its self-interaction avoided. So it may belong or pass to the host, and that charge may not be stable. In such a compound of W, HSE06's gap may be too wide as well as too narrow, and the levels' depths err with it."]}, "run_times": {"this_property": ["Our DFT code, r²SCAN single point (19 atoms, 54 k-points): 10 s on 4 vCPUs (AMD EPYC).", "Our DFT code, HSE06 single point with band energies (19 atoms, 3×3×3 k-mesh, bands at 3 k-points): 98 s on 16 vCPUs (AMD EPYC).", "Our DFT code, r²SCAN single point with band energies (19 atoms, 81 k-points, bands at 4 k-points): 17 s on 4 vCPUs (AMD EPYC).", "Our DFT code, r²SCAN DFPT Γ-point phonons, permittivity and Born charges with their ground state (19 atoms, 54 k-points, further k-points of its own for the field's response): 55 s on 16 vCPUs (AMD EPYC).", "pydefect, finite-size charge corrections, 41 runs: 2 to 4 s each on 4 vCPUs, summing to 1.8 min.", "Its runs, timed or not, include those on the perfect crystal, and the semilocal search for the defect's structures."]}}